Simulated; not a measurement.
{"formula": "YPdGa", "space_group": "Pnma", "property": "relaxed structure and formation energy", "method": {"name": "r²SCAN", "program": "dft", "known_error": "On alloys and other crystals with few anions or none in our tests, it missed measured formation enthalpies by 0.05 eV per atom and volumes by 1.5% on average."}, "notes": ["A learned potential took the relaxation's first steps, and DFT finished it. No distortion of lower symmetry was looked for, except any that an order of spins or orbitals brings, so the crystal may be unstable against one.", "The hull is built from a list of measured and predicted phases of these elements, in the same method. Most of those were relaxed by a learned potential and then loosely by DFT, which in a few left the potential's cell as it was.", "In our tests the cohesive energies of 22 transition metals missed by 0.4 eV per atom on average, and a compound carries its elements' errors in proportion.", "The states at the Fermi level are averaged over about 0.1 eV."], "caution": "Some of these results are doubtful; see the notes after them.", "values": {"formation_energy_eV_per_atom": -0.944, "energy_above_hull_meV_per_atom": 0, "cohesive_energy_eV_per_atom": 4.63, "band_gap_eV": 0.0, "states_at_fermi_level_per_eV_per_atom": 0.56, "unenhanced_sommerfeld_coefficient_mJ_per_K2_per_mol_of_atoms": 1.31, "density_g_per_cm3": 7.49, "volume_Å3_per_atom": 19.6, "magnetic_order": "none", "dimensions_of_bonding": 3, "is_polar": false, "nearest_neighbours_Å": {"Pd–Ga": 2.58, "Y–Pd": 2.93}, "neighbours": {"Y": "6 Pd at 2.93 to 3.34 Å, 6 Ga at 3.08 to 3.21 Å and 2 Y at 3.57 Å", "Pd": "4 Ga (2 at 2.58, 1 at 2.59 and 1 at 2.75 Å) and 6 Y at 2.93 to 3.34 Å", "Ga": "4 Pd (2 at 2.58, 1 at 2.59 and 1 at 2.75 Å) and 6 Y at 3.08 to 3.21 Å"}, "shortest_distances_of_other_pairs_Å": {"Ga–Ga": 3.6, "Pd–Pd": 3.95}, "lowest_mixture_of_other_formulas": [{"formula": "Y3Pd2Ga4", "space_group": "C2/m", "share_of_atoms": 0.643, "formation_energy_eV_per_atom": -0.886, "structure_is_from": "Alexandria"}, {"formula": "YPd2Ga", "space_group": "Pnma", "share_of_atoms": 0.191, "formation_energy_eV_per_atom": -0.921, "structure_is_from": "the Materials Project"}, {"formula": "Y3Pd4", "space_group": "R-3", "share_of_atoms": 0.167, "formation_energy_eV_per_atom": -0.933, "structure_is_from": "the Materials Project"}], "energy_above_that_mixture_meV_per_atom": -44}, "structure": {"cell": {"a": 6.985, "b": 4.459, "c": 7.551}, "sites": [["Y", "4c", 0.0147, 0.25, 0.202], ["Pd", "4c", 0.2889, 0.25, 0.9086], ["Ga", "4c", 0.1829, 0.25, 0.5797]], "relaxed_in": "r²SCAN", "before_relaxation": {"source": "a calculated one from the Materials Project", "space_group": "Pnma", "cell": {"a": 6.997, "b": 4.462, "c": 7.537}, "sites": [["Y", "4c", 0.0149, 0.25, 0.201], ["Pd", "4c", 0.2889, 0.25, 0.9075], ["Ga", "4c", 0.1818, 0.25, 0.5792]]}}, "notes_on_the_results": {"notes": ["The formation energy is relative to hcp Y (ferromagnetic in r²SCAN, unlike the real metal; the moments lower it by about 40 meV per atom), fcc Pd (ferromagnetic in r²SCAN, unlike the real metal; the moments lower it by about 10 meV per atom) and α-Ga.", "Learned potentials relaxed some other structures of this formula and put them higher, and DFT didn't calculate them, so one may still be lower. The nearest is in space group P-62m, and is estimated to lie about 25 meV per atom higher.", "The relaxed crystal is itself among the listed phases, one from the Materials Project, and the Materials Project or the COD lists a sample in its space group.", "No lower state came from starting with parallel or opposed spins."]}, "run_times": {"relaxation_and_ground_state": ["The learned potential PET-MAD, first guess at the structure, which DFT may not use (12 atoms): 9 s on 4 vCPUs (Intel Xeon).", "r²SCAN single point, 11 runs: from 16 s (12 atoms, 144 k-points, light settings) to 3.4 min (12 atoms, 144 k-points, spin-polarised, light settings) on 4 vCPUs, summing to 13 min.", "r²SCAN relaxation (12 atoms, 168 k-points, 5 steps): 54 s on 4 vCPUs (AMD EPYC 9R45).", "r²SCAN single point with band energies (12 atoms, 180 k-points, bands at 198 k-points): 14 s on 16 vCPUs (AMD EPYC).", "Together these used 60 vCPU-minutes."]}}